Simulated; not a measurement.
{"formula": "SnGe3O8", "space_group": "Immm", "property": "Seebeck coefficient against doping and temperature", "of": {"carriers": "holes"}, "method": {"name": "Boltzmann equation at a constant relaxation time, on HSE06's bands with spin–orbit coupling, as our own script fitted them to its levels and r²SCAN's", "program": "The DFT code and BoltzTraP2 26.3.1"}, "notes": ["BoltzTraP2 interpolated the bands from 122 k-points that symmetry leaves distinct, and misses further points near the edges by about 1 meV.", "Each mass is that of one parabolic band with as many holes and the same conductivity or Seebeck coefficient.", "The values without an axis are for grains of all orientations side by side.", "While one sign of carrier conducts, the coefficient depends on how the relaxation time changes with energy, and not on its length. The second set of values has scattering in proportion to the density of states, which in doped crystals missed measurements by more, nearly always falling short, and sometimes had the wrong sign.", "Doping only moves the Fermi level in the static crystal's bands, which is crude at 10²¹ per cm³. Phonon drag and polarons are left out, and whether the crystal can be so doped or so heated isn't calculated.", "The remaining notes are on the crystal's structure and ground state.", "The gap of an oxide of Zn, Cd, In or tetravalent Sn in r²SCAN is often half the real one."], "caution": "Some of these results are doubtful; see the notes after them.", "values": {"net_doping_per_cm3": [1e+18, 1e+19, 1e+20, 1e+21], "seebeck_coefficient_microvolt_per_K": {"300 K": [534, 338, 156, 47], "600 K": [630, 432, 241, 92], "900 K": [690, 492, 298, 131]}, "seebeck_coefficient_with_scattering_by_density_of_states_microvolt_per_K": {"300 K": [479, 284, 111, 16], "600 K": [570, 372, 183, 40], "900 K": [623, 425, 231, 66]}, "seebeck_coefficient_by_axis_microvolt_per_K": {"a": {"300 K": [533, 337, 155, 52], "600 K": [632, 434, 244, 103], "900 K": [698, 501, 307, 145]}, "b": {"300 K": [535, 338, 156, 44], "600 K": [628, 430, 238, 86], "900 K": [685, 487, 293, 124]}, "c": {"300 K": [535, 339, 157, 46], "600 K": [630, 432, 241, 89], "900 K": [689, 491, 296, 128]}}, "conductivity_over_relaxation_time_1e18_per_ohm_m_s": {"300 K": [0.02, 0.2, 1.9, 15], "600 K": [0.018, 0.18, 1.8, 15], "900 K": [0.016, 0.16, 1.6, 14]}, "conductivity_over_relaxation_time_by_axis_1e18_per_ohm_m_s": {"a": {"300 K": [0.015, 0.15, 1.5, 12], "600 K": [0.014, 0.14, 1.3, 12], "900 K": [0.013, 0.13, 1.3, 11]}, "b": {"300 K": [0.021, 0.21, 2.1, 16], "600 K": [0.019, 0.19, 1.9, 16], "900 K": [0.017, 0.17, 1.7, 14]}, "c": {"300 K": [0.023, 0.22, 2.2, 18], "600 K": [0.021, 0.21, 2.0, 17], "900 K": [0.019, 0.19, 1.8, 16]}}, "fermi_level_below_the_valence_band_top_eV": {"300 K": [-0.1, -0.03, 0.04, 0.23], "600 K": [-0.25, -0.13, 0.0, 0.21], "900 K": [-0.43, -0.25, -0.06, 0.18]}, "conductivity_mass_in_electron_masses": {"300 K": [1.4, 1.4, 1.5, 1.8], "600 K": [1.6, 1.6, 1.6, 1.9], "900 K": [1.7, 1.7, 1.8, 2.0]}, "seebeck_mass_in_electron_masses": {"300 K": [1.4, 1.4, 1.4, 1.6], "600 K": [1.4, 1.4, 1.5, 1.6], "900 K": [1.5, 1.5, 1.5, 1.7]}, "highest_power_factor_over_relaxation_time_1e10_W_per_m_K2_s": {"300 K": 4.7, "600 K": 13, "900 K": 24}, "doping_at_that_power_factor_per_cm3": {"300 K": 1e+20, "600 K": 5e+20, "900 K": 1e+21}, "seebeck_coefficient_at_that_power_factor_microvolt_per_K": {"300 K": 131, "600 K": 132, "900 K": 131}, "gap_of_these_bands_eV": 3.28}, "structure": {"cell": {"a": 5.914, "b": 6.322, "c": 6.424}, "sites": [["Sn", "2a", 0, 0, 0], ["Ge", "2b", 0, 0.5, 0.5], ["Ge", "4f", 0.2527, 0.5, 0], ["O", "4i", 0, 0, 0.3144], ["O", "4j", 0.5, 0, 0.3107], ["O", "8n", 0.2667, 0.1998, 0]], "relaxed_in": "r²SCAN", "starting_structure": "an ordered model of a disordered alloy, made by putting other elements into a structure from the Materials Project or the Crystallography Open Database and relaxing it with the learned potential PET-OMat"}, "ground_state": {"method": "r²SCAN", "program": "dft", "energy_above_hull_meV_per_atom": 42, "magnetic_order": "none"}, "notes_on_the_results": {"notes": ["The bands are r²SCAN's, corrected by a fit to HSE06's own levels at 49 k-points. Near the edges the fit misses a point that is left out of it by about 3 meV, on average.", "The bands have a gap of 3.28 eV, against a gap of 2.10 eV in r²SCAN with spin–orbit coupling.", "Within 0.3 eV of their top, the valence bands have maxima at Γ (one valley).", "The highest power factor is sought among the dopings of 10¹⁷ to 10²¹ per cm³ that give the coefficient the carriers' own sign, and leave the Fermi level within 0.5 eV of the gap. At 900 K it is still rising at one of those limits."], "on_the_method": {"known_error": "In our only tests with gaps over 1 eV in r²SCAN, on three oxides and TiCoSb, whose gaps reach 2.2 eV, it fell short of all 14 measured coefficients, typically by a third."}}, "run_times": {"this_property": ["r²SCAN+SOC single point with band energies, 3 runs (12 atoms, 72 k-points): from 7 s (bands at 31 k-points) to 11 s (bands at 64 k-points) on 16 vCPUs (AMD EPYC), summing to 28 s.", "r²SCAN+SOC single point with band energies (12 atoms, 72 k-points, bands at 8 k-points): 12 s on 4 vCPUs (AMD EPYC).", "Gaussian-process model of a hybrid's correction to the bands, 3 runs: 1 s each on 4 vCPUs, summing to 3 s.", "HSE06+SOC single point with band energies, 2 runs (12 atoms, 3×3×3 k-mesh, light settings): 64 s (bands at 18 k-points) and 68 s (bands at 23 k-points) on 16 vCPUs (AMD EPYC).", "BoltzTraP2, band interpolation and Boltzmann transport (12 atoms, 7 bands, 122 irreducible k-points): 8 s on 4 vCPUs (AMD EPYC).", "BoltzTraP2, band interpolation and search for valleys (12 atoms, 7 bands, 122 irreducible k-points): 3 s on 4 vCPUs (AMD EPYC).", "Together these used 44 vCPU-minutes."]}}